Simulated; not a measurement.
{"formula": "SrRhPt", "space_group": "Imma", "property": "relaxed structure and formation energy", "method": {"name": "r²SCAN", "program": "our DFT code", "known_error": "On alloys and other crystals with few anions or none in our tests, it missed measured formation enthalpies by 0.05 eV per atom and volumes by 1.5% on average. Its competing phases and elements may have used any of our builds. Put on one zero, their energies agreed within 0.13 meV per atom in nine of ten, but about one magnetic run in fifty ended in another state."}, "notes": ["A learned potential took the relaxation's first steps, and DFT finished it. No distortion of lower symmetry was looked for, except any that an order of spins or orbitals brings, so the crystal may be unstable against one.", "The values with spin–orbit coupling rest on a further run, with no atom moved. All the others leave it out. In our tests on six compounds, our DFT code and VASP differed by 0.01 eV per atom on average in the coupling's effect on the formation energy.", "The hull is built from a list of measured and predicted phases of these elements, in the same method. Most of those were relaxed by a learned potential and then loosely by DFT, which in a few left the potential's cell as it was.", "In our tests the cohesive energies of 22 transition metals missed by 0.4 eV per atom on average, and a compound carries its elements' errors in proportion.", "The states at the Fermi level are averaged over about 0.1 eV.", "The formation energy is relative to fcc Sr (ferromagnetic in r²SCAN, unlike the real metal; the moments lower that metal by about 8 meV per Sr atom), fcc Rh and fcc Pt.", "Our list of phases has no other structure of this formula, so none was compared."], "values": {"formation_energy_eV_per_atom": -0.664, "energy_above_hull_meV_per_atom": 0, "cohesive_energy_eV_per_atom": 4.97, "band_gap_eV": 0.0, "states_at_fermi_level_per_eV_per_atom": 0.5, "unenhanced_sommerfeld_coefficient_mJ_per_K2_per_mol_of_atoms": 1.18, "density_g_per_cm3": 11.04, "volume_Å3_per_atom": 19.34, "magnetic_order": "none", "formation_energy_with_spin_orbit_eV_per_atom": -0.645, "band_gap_with_spin_orbit_eV": 0.0, "states_at_fermi_level_with_spin_orbit_per_eV_per_atom": 0.53, "dimensions_of_bonding": 3, "is_polar": false, "nearest_neighbours_Å": {"Rh–Rh": 2.73, "Pt–Pt": 2.74, "Sr–Pt": 3.2}, "neighbours": {"Sr": "6 Pt (4 at 3.20 and 2 at 3.22 Å), 6 Rh at 3.21 Å and 4 Sr (2 at 3.35 and 2 at 3.36 Å)", "Rh": "2 Rh at 2.73 Å, 4 Pt at 2.74 Å and 6 Sr at 3.21 Å [icosahedron]", "Pt": "2 Pt at 2.74 Å, 4 Rh at 2.74 Å and 6 Sr (4 at 3.20 and 2 at 3.22 Å) [icosahedron]"}, "lowest_mixture_of_other_formulas": [{"formula": "Sr2Rh3Pt", "space_group": "R-3m", "share_of_atoms": 0.5, "formation_energy_eV_per_atom": -0.479, "structure_is_by_analogy": true}, {"formula": "Sr2RhPt3", "space_group": "R-3m", "share_of_atoms": 0.5, "formation_energy_eV_per_atom": -0.823, "structure_is_by_analogy": true}], "energy_above_that_mixture_meV_per_atom": -13}, "structure": {"cell": {"a": 5.46, "b": 5.47, "c": 7.77}, "sites": [["Sr", "4e", 0, 0.25, 0.6241], ["Rh", "4c", 0.25, 0.25, 0.25], ["Pt", "4a", 0, 0, 0]], "relaxed_in": "r²SCAN", "before_relaxation": {"source": "a calculated one from the Alexandria database", "space_group": "Imma", "cell": {"a": 5.511, "b": 5.531, "c": 7.816}, "sites": [["Sr", "4e", 0, 0.25, 0.6243], ["Rh", "4c", 0.25, 0.25, 0.25], ["Pt", "4a", 0, 0, 0]]}}, "notes_on_the_results": {"notes": ["The relaxed crystal is itself among the listed phases, one from Alexandria.", "No lower state came from starting with parallel or opposed spins."]}, "run_times": {"relaxation_and_ground_state": ["The learned potential PET-MAD, first guess at the structure, which DFT may not use (6 atoms): 10 s on 4 vCPUs (Intel Xeon).", "Our DFT code, r²SCAN single point, 10 runs: from 7 s (6 atoms, 300 k-points, light settings) to 31 s (12 atoms, 150 k-points, spin-polarised, light settings) on 4 vCPUs (AMD EPYC), summing to 2.5 min.", "Our DFT code, r²SCAN single point, 2 runs (12 atoms, 192 k-points, spin-polarised, light settings): 14 to 19 s each on 16 vCPUs (AMD EPYC).", "Our DFT code, r²SCAN relaxation (6 atoms, 7×7×7 k-mesh, 5 steps): 16 s on 4 vCPUs (AMD EPYC).", "Our DFT code, r²SCAN relaxation (6 atoms, 9×9×9 k-mesh, 4 steps): 8 s on 16 vCPUs (AMD EPYC).", "Our DFT code, r²SCAN single point with band energies (6 atoms, 7×7×7 k-mesh, bands at 280 k-points): 7 s on 16 vCPUs (AMD EPYC).", "Our DFT code, r²SCAN single point with density of states (6 atoms, 6×6×6 k-mesh, 12×12×12 k-mesh for the density of states): 14 s on 4 vCPUs (AMD EPYC).", "Our DFT code, r²SCAN+SOC single point with density of states (6 atoms, 6×6×6 k-mesh, 12×12×12 k-mesh for the density of states): 25 s on 16 vCPUs (AMD EPYC).", "Together these used 32 vCPU-minutes."]}}